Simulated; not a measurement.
{"formula": "ZrTa2Al", "space_group": "P4mm", "property": "electric field gradients and quadrupole couplings", "method": {"name": "r²SCAN", "program": "dft", "known_error": "In our tests on 74 crystals, 83 quadrupole couplings of various elements lay typically 10% from the measured ones, and within 25% four times in five, though small ones can be far off."}, "notes": ["The gradients are for atoms at rest. Vzz is the tensor's principal value of largest size. A coupling is the size of eQVzz/h, for the isotope's tabulated quadrupole moment Q (Stone, IAEA, INDC(NDS)-0833, 2021). A site's number counts its element's sites in the structure's order.", "Spin–orbit coupling is left out, which can move the gradients at and beside Ta. In our tests it moved some heavy elements' by next to nothing, and Bi's in Bi₂Se₃ by over half."], "caution": "Some of these results are doubtful; see the notes after them.", "values": {"sites": {"Zr": {"Vzz_1e21_V_per_m2": -1.06, "asymmetry": 0.0, "isotope": "91Zr", "quadrupole_coupling_size_MHz": 4.52, "highest_NQR_line_MHz": 1.36}, "Ta1": {"Vzz_1e21_V_per_m2": 8.28, "asymmetry": 0.0, "isotope": "181Ta", "quadrupole_coupling_size_MHz": 634, "highest_NQR_line_MHz": 136}, "Ta2": {"Vzz_1e21_V_per_m2": 17.9, "asymmetry": 0.0, "isotope": "181Ta", "quadrupole_coupling_size_MHz": 1371, "highest_NQR_line_MHz": 294}, "Al": {"Vzz_1e21_V_per_m2": -0.94, "asymmetry": 0.0, "Vzz_axis": "along c (towards a neighbouring Ta)", "isotope": "27Al", "quadrupole_coupling_size_MHz": 3.32, "highest_NQR_line_MHz": 0.995}}}, "structure": {"cell": {"a": 3.419, "c": 6.389}, "sites": [["Zr", "1a", 0, 0, 0], ["Ta", "1a", 0, 0, 0.4956], ["Ta", "1b", 0.5, 0.5, 0.2685], ["Al", "1b", 0.5, 0.5, 0.7277]], "relaxed_in": "r²SCAN", "starting_structure": "a calculated one from the Alexandria database"}, "ground_state": {"method": "r²SCAN", "program": "dft", "energy_above_hull_meV_per_atom": 104, "magnetic_order": "none"}, "notes_on_the_results": {"notes": ["By Löwdin's projections, Al's p orbital along the axis of Vzz holds 0.90 electrons, and the two across it 0.82 each on average. These counts move charge from anions to cations, so they compare only between sites with like neighbours, and to about 0.03 electron. In our tests an imbalance of under 0.2 electron followed the gradient poorly.", "At Zr, Ta1 and Ta2, a coarser mesh of k-points may change the gradient by up to a quarter, or by 0.04 × 10²¹ V/m² where it is small."]}, "run_times": {"this_property": ["r²SCAN single point with electric field gradients (4 atoms, 13,750 k-points): 31 s on 16 vCPUs (Intel Xeon).", "r²SCAN single point with electric field gradients (4 atoms, 5,202 k-points): 45 s on 4 vCPUs (Intel Xeon).", "r²SCAN single point (4 atoms, 2,744 k-points): 30 s on 4 vCPUs (Intel Xeon).", "Together these used 13 vCPU-minutes."]}}